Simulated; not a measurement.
{"formula": "Li4CaYb2As2P2", "space_group": "Immm", "property": "relaxed structure and formation energy", "method": {"name": "r²SCAN", "program": "dft", "known_error": "On compounds other than oxides and halides in our tests, it missed measured formation enthalpies by 0.06 eV per atom and volumes by 1.6% on average. Its competing phases and elements may have used any of our builds. Put on one zero, their energies agreed within 0.13 meV per atom in nine of ten, but about one magnetic run in fifty ended in another state."}, "notes": ["A learned potential took the relaxation's first steps, and DFT finished it. No distortion of lower symmetry was looked for, except any that an order of spins or orbitals brings, so the crystal may be unstable against one.", "The hull is built from a list of measured and predicted phases of these elements, in the same method. Most of those were relaxed by a learned potential and then loosely by DFT, which in a few left the potential's cell as it was.", "The states at the Fermi level are averaged over about 0.1 eV.", "Our list of phases has no other structure of this formula, so none was compared.", "r²SCAN binds trivalent Yb too weakly, by about 0.6 eV for each Yb atom beyond its usual error, and divalent YbCl₂ by 0.4, in our tests against measurement.", "r²SCAN puts ytterbium's filled 4f states too high, which often closes a gap."], "caution": "Some of these results are doubtful; see the notes after them.", "structure": {"cell": {"a": 4.185, "b": 6.849, "c": 13.921}, "sites": [["Li", "8l", 0, 0.3067, 0.3271], ["Ca", "2a", 0, 0, 0], ["Yb", "4j", 0.5, 0, 0.3765], ["As", "4i", 0, 0, 0.2164], ["P", "4h", 0, 0.1772, 0.5]], "relaxed_in": "r²SCAN", "before_relaxation": {"source": "a calculated one from the Open Quantum Materials Database", "space_group": "Immm", "cell": {"a": 4.275, "b": 6.644, "c": 13.994}, "sites": [["Li", "8l", 0, 0.3023, 0.3267], ["Ca", "2a", 0, 0, 0], ["Yb", "4j", 0.5, 0, 0.3738], ["As", "4i", 0, 0, 0.2115], ["P", "4h", 0, 0.1716, 0.5]]}}, "values": {"formation_energy_eV_per_atom": -1.118, "energy_above_hull_meV_per_atom": 46, "cohesive_energy_eV_per_atom": 3.39, "band_gap_eV": 0.0, "states_at_fermi_level_per_eV_per_atom": 0.54, "unenhanced_sommerfeld_coefficient_mJ_per_K2_per_mol_of_atoms": 1.28, "density_g_per_cm3": 5.21, "volume_Å3_per_atom": 18.14, "magnetic_order": "antiferromagnetic", "kind_of_order_is_decided_in_this_method": false, "net_moment_μB_per_formula_unit": 0.0, "formation_energy_with_spin_orbit_eV_per_atom": -1.119, "band_gap_with_spin_orbit_eV": 0.0, "states_at_fermi_level_with_spin_orbit_per_eV_per_atom": null, "dimensions_of_bonding": 3, "is_polar": false, "nearest_neighbours_Å": {"P–P": 2.43, "Li–As": 2.55, "Yb–P": 2.97, "Ca–As": 3.01}, "neighbours": {"Li": "3 As (2 at 2.55 and 1 at 2.60 Å), 1 P at 2.57 Å, 3 Li (1 at 2.65 and 2 at 3.10 Å) and 3 Yb (2 at 3.04 and 1 at 3.13 Å) [LiAs₃P tetrahedron, angles 106 to 114°]", "Ca": "2 As at 3.01 Å and 4 P at 3.04 Å [CaAs₂P₄ octahedron, angles 87 to 93°]", "Yb": "4 P at 2.97 Å, 6 Li (4 at 3.04 and 2 at 3.13 Å), 2 As at 3.06 Å and 1 Yb at 3.44 Å [2 more As at 3.66 Å]", "As": "6 Li (4 at 2.55 and 2 at 2.60 Å), 1 Ca at 3.01 Å and 2 Yb at 3.06 Å", "P": "1 P at 2.43 Å, 2 Li at 2.57 Å, 4 Yb at 2.97 Å and 2 Ca at 3.04 Å"}, "shortest_distances_of_other_pairs_Å": {"Li–Ca": 3.45, "Ca–Yb": 3.83}, "lowest_mixture_of_other_formulas": [{"formula": "LiCaAs", "space_group": "Pnma", "share_of_atoms": 0.273, "formation_energy_eV_per_atom": -1.233, "structure_is_from": "the Materials Project"}, {"formula": "Li3YbAs2", "space_group": "P-3m1", "share_of_atoms": 0.273, "formation_energy_eV_per_atom": -1.042, "structure_is_by_analogy": true}, {"formula": "Li3YbP2", "space_group": "P-3m1", "share_of_atoms": 0.273, "formation_energy_eV_per_atom": -1.033, "structure_is_by_analogy": true}, {"formula": "YbP", "space_group": "Fm-3m", "share_of_atoms": 0.182, "formation_energy_eV_per_atom": -1.438, "structure_is_from": "the Materials Project"}], "energy_above_that_mixture_meV_per_atom": 46}, "notes_on_the_results": {"notes": ["The values with spin–orbit coupling rest on a further run, with no atom moved and the spins started along c. All the others leave it out. The states vary steeply with energy near the Fermi level, so their average can be far from the density at that level itself.", "Through its 3 As and 1 P, Li shares edges with 3 Li, 2 Ca and 3 Yb, and corners with 10 Li (Li–As/P–Li 107 to 152°), 1 Ca and 4 Yb. Through its 2 As and 4 P, Ca shares edges with 8 Li, 2 Ca and 4 Yb, and corners with 4 Li and 12 Yb. Through its 2 As and 4 P, Yb shares faces with 3 Yb, edges with 6 Li, 2 Ca and 2 Yb, and corners with 8 Li and 6 Ca.", "The formation energy is relative to bcc Li, fcc Ca, fcc Yb, black As (not its usual form) and black P (measured enthalpies usually start from red P or else from white P, which lies higher).", "The magnetic order is undecided, since the lowest states are too close to rank with confidence. DFT often gives a metal weak moments that the real one lacks, so this one's may not be real.", "Spin–orbit coupling takes its largest spin moment from 0.21 to 0.13 μB.", "Its moment on Yb probably comes from its 4f states lying too high, since divalent Yb has none."]}, "run_times": {"relaxation_and_ground_state": ["The learned potential PET-MAD, first guess at the structure, which DFT may not use (11 atoms): 16 s on 4 vCPUs (Intel Xeon).", "r²SCAN single point, 4 runs (11 atoms): from 8 s (160 k-points, light settings) to 32 s (160 k-points, spin-polarised, light settings) on 4 vCPUs (Intel Xeon), summing to 77 s.", "r²SCAN single point, 14 runs (spin-polarised): from 10 s (11 atoms, 240 k-points, light settings) to 38 s (22 atoms, 240 k-points) on 16 vCPUs (Intel Xeon), summing to 5.2 min.", "r²SCAN relaxation (11 atoms, 192 k-points, spin-polarised, 7 steps): 24 s on 16 vCPUs (Intel Xeon).", "r²SCAN single point with band energies (22 atoms, 240 k-points, bands at 205 k-points, spin-polarised): 2.4 min on 16 vCPUs (Intel Xeon).", "r²SCAN single point with density of states (22 atoms, 54 k-points, 432-point k-mesh for the density of states, spin-polarised): 62 s on 16 vCPUs (Intel Xeon).", "r²SCAN+SOC single point with density of states (22 atoms, 54 k-points, 432-point k-mesh for the density of states): 3.6 min on 16 vCPUs (Intel Xeon).", "Together these used 3.5 vCPU-hours."]}}